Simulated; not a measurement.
{"formula": "Cu2SnSeS2", "space_group": "Cmc2_1", "property": "effective masses", "method": {"name": "HSE06 with spin–orbit coupling and without phonons, as the bare bands' conductivity masses, averaged over each edge's carriers at 300 K", "program": "dft"}, "notes": ["The remaining notes are on the crystal's structure and ground state.", "r²SCAN puts Cu's and Ag's filled d levels too high, so such a compound's gap is typically 0.6 to 1.1 eV too narrow, and can close."], "caution": "Some of these results are doubtful; see the notes after them.", "structure": {"cell": {"a": 11.633, "b": 6.73, "c": 6.45}, "sites": [["Cu", "8b", 0.1802, 0.1549, 0], ["Sn", "4a", 0, 0.3101, 0.4665], ["Se", "4a", 0, 0.3096, 0.8744], ["S", "8b", 0.1775, 0.1559, 0.3555]], "relaxed_in": "r²SCAN", "starting_structure": "a calculated one from the Alexandria database"}, "values": {"electron_mass_mₑ": 0.13, "electron_mass_in_the_lightest_direction_mₑ": 0.11, "electron_mass_in_the_heaviest_direction_mₑ": 0.15, "electron_density_of_states_mass_mₑ": 0.12, "effective_density_of_conduction_states_at_300_K_per_cm3": 1e+18, "hole_mass_mₑ": 0.74, "hole_mass_in_the_lightest_direction_mₑ": 0.38, "hole_mass_in_the_heaviest_direction_mₑ": 2.0, "hole_density_of_states_mass_mₑ": 0.95, "effective_density_of_valence_states_at_300_K_per_cm3": 2.3e+19}, "ground_state": {"method": "r²SCAN", "program": "dft", "energy_above_hull_meV_per_atom": 31, "magnetic_order": "none"}, "notes_on_the_results": {"notes": ["Electrons at 300 K, from the DFT code's levels in HSE06, with spin–orbit coupling. The sums are on a k-mesh of 43,520 points, which is filled where there are carriers. HSE06's levels were found at 59 distinct points, and give a gap of 0.60 eV. The electrons lie in one valley at Γ.", "Over all their valleys, the conductivity mass is 0.11 mₑ along c, 0.13 along b and 0.15 along a, with a harmonic mean of 0.13. The density-of-states mass is 0.12 mₑ, and so the complexity factor is 0.9, which is that mass over the conductivity mass's harmonic mean in all three directions, both unrounded, to the power 3/2. Among the calculated states within 0.1 eV of the edge, the next band lies at least 0.50 eV higher at the same wavevector.", "By our limits, HSE06 was made self-consistent on a thinned k-mesh here. In our tests such a mesh left light masses up to 7% off where the direct gap was under 0.8 eV.", "Holes at 300 K, from the DFT code's levels in HSE06, with spin–orbit coupling. The sums are on a k-mesh of 11,200 points, which is filled where there are carriers. HSE06's levels were found at 228 distinct points, and give a gap of 0.60 eV. The holes lie in one valley at Γ.", "Over all their valleys, the conductivity mass is 0.38 mₑ along b, 1.06 along c and 2.04 along a, with a harmonic mean of 0.74. The density-of-states mass is 0.95 mₑ, and so the complexity factor is 1.5, which is that mass over the conductivity mass's harmonic mean in all three directions, both unrounded, to the power 3/2. Among the calculated states within 0.1 eV of the edge, the next band lies at least 0.03 eV lower at the same wavevector.", "These values aren't quite converged: between two k-meshes the masses differ by up to 7%, and the complexity factors by up to 8%."], "on_the_method": {"known_error": "We have no test on so narrow a gap, and in our tests on 15 crystals without moments and with gaps over 1 eV, HSE06's electron masses were typically 10% from the measured ones, while holes' are less sure."}}, "run_times": {"this_property": ["HSE06 single point with band energies, 2 runs (12 atoms, 64 k-points): 44 s (bands at 4 k-points) and 53 s (bands at 3 k-points) on 16 vCPUs (AMD EPYC).", "HSE06 single point (12 atoms, 64 k-points): 70 s on 16 vCPUs (AMD EPYC).", "r²SCAN single point with band energies, 2 runs (12 atoms, 3×3×3 k-mesh, bands at 53 k-points): 27 s each on 4 vCPUs (AMD EPYC).", "HSE06+SOC single point with band energies, 44 runs (12 atoms, 36 k-points): from 2.7 min (bands at 5 k-points) to 4.3 min (bands at 8 k-points) on 32 vCPUs (AMD EPYC), summing to 2.6 h.", "Together these used 83 vCPU-hours."]}}